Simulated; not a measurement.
{"formula": "Al2SbAs", "space_group": "P-4m2", "property": "a dopant's or impurity's charge states, levels and formation energy", "of": {"defect": "interstitial Ar"}, "series": ["Guests between the atoms in Al2SbAs (P-4m2)", "Ar between the atoms in different crystals"], "results": {"r²SCAN+rVV10": {"method": {"name": "r²SCAN+rVV10 supercell at one k-point, searched from several starting structures in PBEsol, corrected for its size, and set against HSE06's band edges, with the energies of the states that are stable or nearly so from a larger supercell of 96 atoms at four k-points", "program": "VASP 6.6.1 for the supercells and the alignment of the band edges, and our DFT code for the host's permittivities, gap in HSE06 and competing phases, with our own scripts for the search, the relaxations and the size correction", "known_error": "As it's run here, against 10 measured levels of interstitials (all in Si or Ge), this method was 0.08 eV off on average, or 7% of the gap (18% at worst), where guessing mid-gap is 27% off. Any that it didn't find in the gap (2) count as at its edge. That passed our mark. The tests of the method as it's run here weren't blind: the calculation, and our rules for which values count, were refined after results on those cases had been seen, though nothing was fitted to them. Formation energies were checked only for 8 interstitial 3d metals in Si, and were 0.43 eV (16%) from measured ones on average, and mostly too low.", "formation_energies": "They are VASP's, all lowered by 0.03 eV, which is our DFT code's difference from it on single points at a charge of 0, each with its own elements. That is because VASP's PAW files here are lighter."}, "values": {"host_band_gap_in_HSE06_eV": 1.33, "stable_charges": [2, 0], "further_charges_may_be_stable": true, "transition_levels": [{"charges": "+2/0", "above_valence_band_eV": 0.07, "below_conduction_band_eV": 1.26}], "formation_energy_with_fermi_level_at_valence_band_top_eV": {"+2": 3.5, "+1": 3.63, "0": 3.64}, "formation_energy_with_fermi_level_in_mid_gap_eV": 3.64, "growth_for_these_energies": {"favours_the_defect": "most", "chemical_potentials_from_elements_at_0_K_eV": {"Ar": 0.0}, "in_equilibrium_with": ["elemental Ar"]}}, "bader_charges": {"method": "Bader's partition of r²SCAN+rVV10's density in our DFT code, on VASP's structures and spins, in units of e. They are usually much smaller than formal charges.", "by_the_cell's_charge": {"+2": {"guest": -0.09, "nearest_neighbours": [{"element": "Al", "count": 2, "mean_charge": 1.89, "in_the_perfect_crystal": 1.99}, {"element": "Sb", "count": 1, "mean_charge": -1.8, "in_the_perfect_crystal": -1.91}, {"element": "As", "count": 2, "mean_charge": -1.71, "in_the_perfect_crystal": -2.06}]}, "0": {"guest": -0.22, "nearest_neighbours": [{"element": "Al", "count": 4, "mean_charge": 1.92, "in_the_perfect_crystal": 1.99}, {"element": "Sb", "count": 4, "mean_charge": -1.84, "in_the_perfect_crystal": -1.91}, {"element": "As", "count": 2, "mean_charge": -1.99, "in_the_perfect_crystal": -2.06}]}}}, "second_code": {"method": "Our DFT code repeated the stable states in r²SCAN+rVV10 as single points on VASP's structures and spins, with its own PAW files and its own energies of the elements. It then searched each for a lower electronic state, with the spin free and the atoms held. The structures, the band edges, any change in a larger supercell and any hydrogen-like estimate are taken from the first calculation, so those aren't checked.", "levels_above_valence_band": {"(+2/0)": {"VASP_eV": 0.07, "dft_eV": 0.08, "difference_as_percent_of_the_gap": 0.5}}, "formation_energy_from_the_elements_in_mid_gap": {"VASP_eV": 3.67, "dft_eV": 3.64, "difference_as_percent": -0.8}, "search_by_charge": {"+2": "It found no state more than 0.05 eV lower.", "0": "It found no state more than 0.05 eV lower."}}, "g0w0": {"method": "Our DFT code ran G₀W₀ from r²SCAN, without spin–orbit coupling, on the host's own cell, with a k-mesh of 4×4×3, and on the defect's closed shells, with the supercell's 48 sites and one k-point. A closed shell's quasiparticle gives the level with the atoms held, and our own code corrects that for the cell's size, taking its charge as a point. VASP's energy of the relaxation that follows is added where an electron leaves, and subtracted where one arrives. A level that takes several electrons at once is the mean of its steps. These levels weren't converged in the cell's size or checked against measurements, and a d or f level can depend strongly on the functional from which G₀W₀ starts.", "host's_gap_eV": 1.6, "levels": {"(+2/0)": {"r²SCAN+rVV10's_level_as_percent_of_HSE06's_gap": 5, "G₀W₀'s_level_above_its_valence_band_eV": 0.04, "as_percent_of_its_gap": 3, "steps": [{"from_charge": 2, "to_charge": 1, "G₀W₀'s_level_with_the_atoms_held_eV": 0.86, "r²SCAN+rVV10's_relaxation_energy_eV": 0.5, "change_in_a_larger_supercell_eV": -0.14}, {"from_charge": 0, "to_charge": 1, "G₀W₀'s_level_with_the_atoms_held_eV": -0.27, "r²SCAN+rVV10's_relaxation_energy_eV": 0.07, "doubt": "Relaxed from its copy nearest the initial structure, the final state lies 0.08 eV lower in this supercell, so the relaxation energy is unsure by at least that difference.", "change_in_a_larger_supercell_eV": 0.06}]}}}}, "HSE06": {"method": {"name": "HSE06 supercell at one k-point, with the atoms relaxed from where r²SCAN+rVV10 left them after a search in PBEsol, and corrected for its size, with r²SCAN+rVV10's changes of energy in a larger supercell of 96 atoms at four k-points", "program": "Our DFT code, after the semilocal runs in VASP 6.6.1, with our own scripts for the search, the relaxations and the size correction", "known_error": "As it's run here, against 9 measured levels of interstitials (all in Si or Ge), this method was 0.13 eV off on average, or 12% of the gap (28% at worst), where guessing mid-gap is 26% off. Any that it didn't find in the gap (2) count as at its edge. That missed our pass mark, since it lacked over a fifth of the levels. It gave no value for 1 more. The tests of the method as it's run here weren't blind: the calculation, and our rules for which values count, were refined after results on those cases had been seen, though nothing was fitted to them."}, "values": {"host_band_gap_eV": 1.34, "stable_charges": [2, 0], "further_charges_may_be_stable": true, "transition_levels": [{"charges": "+2/0", "above_valence_band_eV": 0.03, "below_conduction_band_eV": 1.31}]}}, "DD-RSH-CAM": {"method": {"name": "DD-RSH-CAM supercell at one k-point, with the atoms relaxed from where r²SCAN+rVV10 left them after a search in PBEsol, and corrected for its size, with r²SCAN+rVV10's changes of energy in a larger supercell of 96 atoms at four k-points", "program": "Our DFT code, after the semilocal runs in VASP 6.6.1, with our own scripts for the search, the relaxations and the size correction", "known_error": "As it's run here, against 9 measured levels of interstitials (all in Si or Ge), this method was 0.23 eV off on average, or 20% of the gap (54% at worst), and mostly too high, where guessing mid-gap is 26% off. Any that it didn't find in the gap (2) count as at its edge. That missed our pass mark, since it lacked over a fifth of the levels. It gave no value for 1 more. The tests of the method as it's run here weren't blind: the calculation, and our rules for which values count, were refined after results on those cases had been seen, though nothing was fitted to them."}, "values": {"host_band_gap_eV": 1.42, "stable_charges": [2, 0], "further_charges_may_be_stable": true, "transition_levels": [{"charges": "+2/0", "above_valence_band_eV": 0.07, "below_conduction_band_eV": 1.35}]}}}, "agreement": "The functionals r²SCAN+rVV10, HSE06 and DD-RSH-CAM agree that this defect can turn positive (a donor level), and that it is stable at a charge of +2 and 0. A level counts here however deep it is, and needn't dope the crystal. Further charges may be stable in each. The one level that can be compared is (+2/0): r²SCAN+rVV10, HSE06 and DD-RSH-CAM put it 5%, 2% and 5% of the way up their gaps, and differ by 3% of the gap. These results aren't independent: the hybrids start from r²SCAN+rVV10's structures and spins, or from each other's, and try no other charge, and r²SCAN+rVV10 takes HSE06's band edges.", "formation_energy_from_the_elements_in_mid_gap": {"about": "The guest comes from its element at 0 K, and any atom that it replaces returns to its own, so no compound limits their chemical potentials. The Fermi level is in the middle of HSE06's gap, and each method has its own lowest charge there. The elements have r²SCAN's structures and magnetic orders in each method, but for weak moments and moves worth under 0.05 eV, and any change that r²SCAN found in a larger supercell is added in each. Unless it's noted otherwise, the r²SCAN and rev-vdW-DF2 values are VASP's, shifted by our DFT code's difference from it on single points in r²SCAN. The HSE06 value comes from the same code and supercells as its levels, with no dispersion forces. The rev-vdW-DF2 value comes from single points in VASP on r²SCAN's structures and spins, at each charge within 0.5 eV of the lowest in r²SCAN. HSE06's and rev-vdW-DF2's formation energies haven't been checked against measurements.", "r²SCAN+rVV10": {"program": "VASP, shifted towards our DFT code", "charge": 0, "energy_eV": 3.64}, "HSE06": {"program": "our DFT code", "charge": 0, "energy_eV": 3.87, "by_charge_with_fermi_level_at_valence_band_top_eV": {"+2": 3.82, "0": 3.87}}, "rev-vdW-DF2": {"program": "VASP, shifted towards our DFT code", "charge": 0, "energy_eV": 3.44}, "agreement": {"on_the_sign": "they agree", "spread_eV": 0.43, "spread_as_percent_of_the_mean_size": 12}}, "explaining_quantities": {"about": "These are for the first supercell, and the charges that came out stable, except those whose energy is only an estimate. Each functional relaxes from the last one's structure, and stops once it's predicted to gain under 8 meV more (16 in r²SCAN, after its first step), so distances may be a few hundredths of an Å off its own minimum, or still the last one's. One k-point can split bonds that should be equal, by as much as 6% for a soft centre in a narrow gap, and so a splitting of that size doesn't show a real distortion. A guest's move off its site may be false too. Orbitals are Kohn–Sham ones at the supercell's one k-point, which misses the band edges, and count from that functional's own valence-band top with no correction for the cell's charge, so they aren't transition levels. The nearest atoms needn't all be bonded.", "host_band_edges_on_r²SCAN+rVV10's_structure_with_the_mean_potentials_aligned": {"r²SCAN+rVV10": {"valence_band_top_eV": 0.0, "conduction_band_bottom_eV": 1.02}, "HSE06": {"valence_band_top_eV": -0.25, "conduction_band_bottom_eV": 1.08}}, "host_static_permittivity_in_r²SCAN_principal_values": [11.1, 11.1, 11.2], "r²SCAN+rVV10": {"moments_and_shares": "within VASP's atomic spheres", "by_charge": {"+2": {"nearest_atoms_Å": {"As": [2.79, 3.37], "Al": [2.85, 3.03], "Sb": [3.16]}, "largest_move_of_a_host_atom_Å": 1.56, "the_cell's_moment_μB": 0, "highest_filled_orbital": {"eV": -0.31, "percent_on_the_guest": 1}, "lowest_empty_orbital": {"eV": 0.83, "percent_on_the_guest": 4}}, "0": {"no_atom_moved_in_this_functional": true, "nearest_atoms_Å": {"Al": [2.74, 2.74, 2.74, 2.75], "As": [3.01, 3.02], "Sb": [3.07, 3.07, 3.08, 3.08]}, "largest_move_of_a_host_atom_Å": 0.13, "the_cell's_moment_μB": 0, "highest_filled_orbital": {"eV": -0.25, "percent_on_the_guest": 5}, "lowest_empty_orbital": {"eV": 1.47, "percent_on_the_guest": 0}}}}, "HSE06": {"moments_and_shares": "Hirshfeld's and Voronoi's, in our DFT code", "by_charge": {"+2": {"nearest_atoms_Å": {"As": [2.78, 3.39], "Al": [2.84, 3.03], "Sb": [3.16]}, "largest_move_of_a_host_atom_Å": 1.52, "the_cell's_moment_μB": 0, "highest_filled_orbital": {"eV": -0.35, "percent_on_the_guest": 1}, "lowest_empty_orbital": {"eV": 1.27, "percent_on_the_guest": 3}}, "0": {"no_atom_moved_in_this_functional": true, "nearest_atoms_Å": {"Al": [2.73, 2.74, 2.74, 2.74], "As": [3.01, 3.02], "Sb": [3.07, 3.07, 3.08, 3.08]}, "largest_move_of_a_host_atom_Å": 0.13, "the_cell's_moment_μB": 0, "highest_filled_orbital": {"eV": -0.31, "percent_on_the_guest": 2}, "lowest_empty_orbital": {"eV": 1.83, "percent_on_the_guest": 1}}}}, "DD-RSH-CAM": {"moments_and_shares": "Hirshfeld's and Voronoi's, in our DFT code", "by_charge": {"+2": {"nearest_atoms_Å": {"As": [2.78, 3.39], "Al": [2.84, 3.04], "Sb": [3.16]}, "largest_move_of_a_host_atom_Å": 1.53, "the_cell's_moment_μB": 0, "highest_filled_orbital": {"eV": -0.35, "percent_on_the_guest": 1}, "lowest_empty_orbital": {"eV": 1.36, "percent_on_the_guest": 3}}, "0": {"no_atom_moved_in_this_functional": true, "nearest_atoms_Å": {"Al": [2.73, 2.74, 2.74, 2.74], "As": [3.01, 3.02], "Sb": [3.07, 3.07, 3.08, 3.08]}, "largest_move_of_a_host_atom_Å": 0.13, "the_cell's_moment_μB": 0, "highest_filled_orbital": {"eV": -0.31, "percent_on_the_guest": 2}, "lowest_empty_orbital": {"eV": 1.89, "percent_on_the_guest": 1}}}}}, "structure": {"host": {"relaxed_in": "r²SCAN+rVV10", "relaxed_by": "our DFT code", "cell": {"a": 4.179, "c": 5.918}, "sites": [["Al", "2g", 0, 0.5, 0.2691], ["Sb", "1a", 0, 0, 0], ["As", "1c", 0.5, 0.5, 0.5]], "starting_structure": "an ordered model of a disordered alloy, made by putting other elements into a structure from the Materials Project or the Crystallography Open Database and relaxing it with the learned potential PET-OMat"}, "defect_in_r²SCAN+rVV10": {"supercell_vectors_Å": [[-4.179, -8.358, -5.918], [4.179, -8.358, 5.918], [-8.358, 4.179, 5.918]], "the_16_nearest_atoms_from_the_guest_by_charge_Å": {"+2": [["As", 1.05, 2.07, -1.54], ["Al", 0.78, -2.29, 1.51], ["Al", -1.44, 1.44, -2.25], ["Sb", -1.42, -1.19, 2.55], ["As", 0.7, -3.21, -0.74], ["Al", -3.36, -0.99, 0.73], ["As", -3.34, 1.14, -0.64], ["Al", 0.87, 3.45, 0.57], ["Sb", 2.8, -0.84, 2.28], ["Al", -1.4, -3.0, -2.02], ["Sb", -1.43, -0.84, -3.52], ["Al", 3.16, 1.05, -2.02], ["Sb", -1.21, 3.14, 2.23], ["Al", -1.27, 1.09, 3.88], ["Al", 2.86, -3.01, -1.99], ["As", -3.39, -3.09, -0.6]], "0": [["Al", -2.21, -0.02, 1.61], ["Al", 2.2, 0.01, 1.64], ["Al", 0.02, -2.2, -1.64], ["Al", -0.01, 2.21, -1.64], ["As", -0.01, 0.0, 3.01], ["As", 0.0, 0.01, -3.02], ["Sb", 2.18, -2.16, 0.0], ["Sb", 2.16, 2.18, -0.01], ["Sb", -2.17, -2.18, -0.03], ["Sb", -2.19, 2.16, -0.02], ["Al", 0.02, 2.09, 4.32], ["Al", 0.0, -2.08, 4.33], ["Al", -2.09, 0.0, -4.33], ["Al", 2.07, 0.0, -4.35], ["Al", 2.1, -4.2, 1.61], ["Al", 2.08, 4.21, 1.6]]}}}, "notes": {"on all the methods": ["Where this defect is positive, the Ar atom itself probably stays neutral, and the carriers lie mostly on the host's atoms, so those levels aren't Ar's own. It wasn't tested whether the same distortion would hold them without the Ar, and no barrier to it was calculated.", "Charges from +2 to −2 were calculated, in a supercell of 48 atoms whose images lie 11.1 Å apart. There, at one mean-value k-point, away from Γ, VASP relaxed 104 defect structures with PBEsol, and then, with r²SCAN+rVV10, the best at each charge that the defect held. A relaxation stops, often at its first step in the second functional, once it is predicted to gain under 4 meV more in the first or 8 meV in the second (16 after its first step), and that gain is counted. One that runs out of steps may have up to 50 meV left. The size correction (after Kumagai and Oba) uses a static permittivity of 11.1 to 11.2 by axis. Of the structures in PBEsol, 72 began from random places, at charges of +2, +1 and 0, and nine of these came to no usable end. An earlier best structure at each such charge was also relaxed further in PBEsol, towards a tolerance of 0.2 meV. Where PBEsol left other forms near the best there, the lowest few were relaxed in r²SCAN+rVV10 too. Last, three in PBEsol began from the best structure of a nearby charge. That stage, with its finds carried to nearby charges, lowered the first supercell's own state by 0.26 eV at +1. Since the first supercell's size can decide between close structures, four more of them, at charges of +2 and +1, were relaxed in r²SCAN+rVV10 in a larger one too. For the charge +2 such a structure lies 0.17 eV (13% of HSE06's gap) below the earlier choice there, and 0.10 eV above it in the first supercell. It takes that one's place in both cells. A structure that was replaced didn't go on to the hybrids, in which it could be the lower.", "That near the valence-band top, and at so high a charge, (+2/0) may not lie in the gap at all, given the error of the correction for the cell's size.", "Only its likeliest places and some random ones were calculated, so a lower one may have been missed.", "A guest that takes a host atom's site, and leaves that atom between the others, can count as this defect too, but the search often misses such forms. The values aren't compared with those of the two as separate defects, which may cost less.", "Only the nearest neighbours are listed, so longer bonds may be left out.", "Every value leaves out spin–orbit coupling, which in r²SCAN+rVV10 narrows the host's gap by 0.17 eV (17%).", "The host was relaxed with its symmetry kept. On a coarser k-mesh that both codes took, VASP's gap with the supercell's PAW files differs from our DFT code's in HSE06 by +0.025 eV (+1.9%), and in DD-RSH-CAM by +0.101 eV (+7.2%). The conduction-band bottom is set by our DFT code's gap, so depths below it from VASP's cells would change by as much against VASP's own.", "DD-RSH-CAM's share of exact exchange comes from the electronic permittivity in r²SCAN, and wasn't made self-consistent. Fitted to the screening in the random-phase approximation on r²SCAN's bands, its inverse range is 1.17 Å⁻¹.", "The search can still miss a lower structure. In 91 settled defects of a random sample, twelve further random starting structures at each charge that they held lowered the least energy at some Fermi level by over 0.1 eV in 11, in r²SCAN's first supercell. The median of those falls was 0.4 eV (17% of the gap), and the largest 1.9 eV. Counting unstable charges too, 27 of 424 states fell by over 0.1 eV. This record's search had one more round than was tested there, and how often that still misses a structure wasn't measured.", "At a charge of +1, the search's last stage replaced its earlier state, for a gain of under 0.5 eV. That earlier state could still be the lower in a larger supercell or a hybrid.", "To scale any error here, 0.1 eV is 7.5% of this crystal's gap in HSE06. The tests and other runs of ours that the methods' notes cite mostly used earlier builds of the programs."], "on r²SCAN+rVV10": ["Aligned by the mean electrostatic potential, HSE06's valence-band top lies 0.25 eV below r²SCAN+rVV10's, and its conduction-band bottom 0.06 eV above r²SCAN+rVV10's, whose gap is 1.02 eV with the supercell's settings. Unless it is said below, a deep level stays put while those edges move, so its depth changes by that edge's shift.", "With r²SCAN+rVV10, VASP also relaxed the states that are stable or nearly so in a larger supercell, of 96 atoms whose images lie 14.5 Å apart, and corrected them likewise. That changed their energies by +0.06 eV at +2, −0.08 eV at +1 and −0.02 eV at 0. In that cell they and the perfect crystal were last relaxed with four k-points in place of one, which by itself changed their energies by up to 0.07 eV. The results include those changes, while the structures are the first cell's. Any other charge takes the change of the nearest one that was repeated, or of that one's earlier structure where the larger cell chose another. Counting from the valence-band top, and with the structures that the larger cell chose, the first cell alone gave (+2/0) at 0.11 eV.", "The level (+2/0) takes more than one electron at once, but there the charge +1 lies 0.06 eV higher, so near that a negative U isn't shown.", "At a charge of 0, it has 4 Al at 2.74 Å, 2 As at 3.01 Å and 4 Sb at 3.07 Å. At a charge of +2, it has 2 As at 2.79 to 3.37 Å, 2 Al at 2.85 to 3.03 Å and 1 Sb at 3.16 Å, and one Al atom has moved 1.6 Å away from it, and one As and one Sb have formed a bond of 2.77 Å.", "The level (+2/0) lies inside r²SCAN's own valence band, and would leave the gap if it moved with that edge to HSE06's.", "The chemical potentials rest on energies at 0 K in r²SCAN+rVV10, by our DFT code, of the elements, the host and any competing phases, each relaxed within its symmetry and searched for lower magnetic states in small cells. Those phases were picked from lists of known and predicted crystals by earlier calculations and learned potentials' estimates, so one may have been missed. Unmeasured cells that seem to be only the host with a little of the guest weren't counted."], "on HSE06": ["Our DFT code then relaxed the perfect cell and three of the defect's structures in HSE06, on the same lattice but without dispersion forces. The perfect cell's atoms moved by up to 0.01 Å, which gained 0.01 eV, and the defect's structures were given the same moves beforehand. The valence-band top and the gap of 1.34 eV are HSE06's by our DFT code for the crystal's own cell, whose atoms were relaxed likewise, but on a k-mesh and with its symmetry kept. That widened the gap by 0.01 eV.", "At each structure's end our DFT code searched for a lower electronic state, with the net spin free. The atoms were held in that search, so it can miss a state that is lower only once they have moved. For the states that count it found none more than 0.03 eV lower.", "With r²SCAN+rVV10, VASP also relaxed the states that are stable or nearly so in a larger supercell, of 96 atoms whose images lie 14.5 Å apart, and corrected them likewise. That changed their energies by +0.06 eV at +2, −0.08 eV at +1 and −0.02 eV at 0. In that cell they and the perfect crystal were last relaxed with four k-points in place of one, which by itself changed their energies by up to 0.07 eV. HSE06 wasn't run in that cell, and its energies at those charges are given the same changes. Any other charge takes the change of the nearest one that was repeated, or of that one's earlier structure where the larger cell chose another.", "As the Fermi level rises through the gap, the defect's charge goes from +2 to 0. (+2/0) lies 0.03 eV above the valence-band top and 1.31 eV below the conduction-band bottom. It takes more than one electron at once, but there the charge +1 lies 0.06 eV higher, so near that a negative U isn't shown. No negative state was found to be stable in the gap.", "Counting from the valence-band top, the study from r²SCAN+rVV10's energies, in HSE06's gap of 1.33 eV on r²SCAN's structure, has (+2/0) at 0.07 eV.", "At a charge of 0, it has 4 Al at 2.74 Å, 2 As at 3.01 Å and 4 Sb at 3.07 Å. At a charge of +2, it has 1 As at 2.78 Å, 2 Al at 2.84 to 3.03 Å and 1 Sb at 3.16 Å, and one Al atom has moved 1.5 Å away from it, and one As and one Sb have formed a bond of 2.74 Å.", "The defect's own relaxation in HSE06 gained 0.02 eV at +2, 0.07 eV at +1 and 0.00 eV at 0."], "on DD-RSH-CAM": ["Our DFT code then relaxed the perfect cell and three of the defect's structures in DD-RSH-CAM, on the same lattice but without dispersion forces. The perfect cell's atoms moved by up to 0.01 Å, which gained 0.00 eV, and the defect's structures were given the same moves beforehand. The valence-band top and the gap of 1.42 eV are DD-RSH-CAM's by our DFT code for the crystal's own cell, whose atoms were relaxed likewise, but on a k-mesh and with its symmetry kept. That widened the gap by 0.01 eV. DD-RSH-CAM's share of exact exchange falls from 100% at short range to 11% at long range, which is the inverse of the crystal's electronic permittivity, and is half way between at 0.4 Å.", "At each structure's end our DFT code searched for a lower electronic state, with the net spin free. The atoms were held in that search, so it can miss a state that is lower only once they have moved. For the states that count it found none more than 0.03 eV lower.", "With r²SCAN+rVV10, VASP also relaxed the states that are stable or nearly so in a larger supercell, of 96 atoms whose images lie 14.5 Å apart, and corrected them likewise. That changed their energies by +0.06 eV at +2, −0.08 eV at +1 and −0.02 eV at 0. In that cell they and the perfect crystal were last relaxed with four k-points in place of one, which by itself changed their energies by up to 0.07 eV. DD-RSH-CAM wasn't run in that cell, and its energies at those charges are given the same changes. Any other charge takes the change of the nearest one that was repeated, or of that one's earlier structure where the larger cell chose another.", "As the Fermi level rises through the gap, the defect's charge goes from +2 to 0. (+2/0) lies 0.07 eV above the valence-band top and 1.35 eV below the conduction-band bottom. It takes more than one electron at once, but there the charge +1 lies 0.07 eV higher, so near that a negative U isn't shown. No negative state was found to be stable in the gap.", "Counting from the valence-band top, the study from r²SCAN+rVV10's energies, in HSE06's gap of 1.3 eV, has (+2/0) at 0.07 eV. That puts (+2/0) 1.26 eV below HSE06's conduction-band bottom.", "At a charge of 0, it has 4 Al at 2.74 Å, 2 As at 3.01 Å and 4 Sb at 3.07 Å. At a charge of +2, it has 2 As at 2.78 to 3.39 Å, 2 Al at 2.84 to 3.04 Å and 1 Sb at 3.16 Å, and one Al atom has moved 1.5 Å away from it, and one As and one Sb have formed a bond of 2.75 Å.", "The defect's own relaxation in DD-RSH-CAM gained 0.02 eV at +2, 0.06 eV at +1 and 0.00 eV at 0."]}, "run_times": ["HSE06 single point, with a search for lower states, in our DFT code (48 atoms): 367 s on 8 vCPUs (Intel Xeon).", "HSE06 relaxation, with a search for lower states, in our DFT code, 4 runs (48 to 49 atoms): 83 to 287 s each on 8 vCPUs (AMD EPYC).", "HSE06 band edges of the host in our DFT code, 2 runs (4 atoms): 7 to 8 s each on 16 vCPUs (AMD EPYC).", "HSE06 relaxation of the host's own cell in our DFT code (4 atoms): 9 s on 8 vCPUs (AMD EPYC).", "DD-RSH-CAM single point, with a search for lower states, in our DFT code (48 atoms): 157 s on 8 vCPUs (AMD EPYC).", "DD-RSH-CAM relaxation, with a search for lower states, in our DFT code, 4 runs (48 to 49 atoms): 157 to 492 s each on 8 vCPUs (AMD EPYC, Intel Xeon).", "DD-RSH-CAM band edges of the host in our DFT code, 2 runs (4 atoms): 8 to 14 s each on 16 vCPUs (AMD EPYC, Intel Xeon).", "DD-RSH-CAM relaxation of the host's own cell in our DFT code (4 atoms): 16 s on 8 vCPUs (Intel Xeon).", "HSE06 single point of a reference in our DFT code (1 atoms): 5 s on 8 vCPUs (AMD EPYC).", "r²SCAN+rVV10 single point, with a search for lower states, in our DFT code, 3 runs (48 to 49 atoms): 30 to 124 s each on 8 vCPUs (AMD EPYC, Intel Xeon).", "r²SCAN+rVV10 single point of a reference in our DFT code (1 atoms): 11 s on 8 vCPUs (Intel Xeon).", "G₀W₀ of the host in our DFT code (4 atoms): 9 s on 16 vCPUs (AMD EPYC).", "G₀W₀ of a doped supercell in our DFT code, 2 runs (49 atoms): 52 to 73 s each on 16 vCPUs (AMD EPYC, Intel Xeon)."]}